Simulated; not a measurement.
{"subject": "Diffusion of one In adatom on Nb(100)", "series": ["Adatoms on Nb(100), in which the adatom changes", "In adatoms on metals' bcc (100) faces, in which the substrate's metal changes"], "substrate": "The cell has Nb₉₆ and one adatom, in 13.17 × 13.17 Å at 90°, and is 23.7 Å high. It was cut from the bcc crystal (a = 3.294 Å in r²SCAN+rVV10), and its lowest 32 atoms are held. The clean slab was relaxed in each semilocal method, also from one random shake, which found nothing lower by over 0.02 eV. No other reconstruction was tried, whatever the real face does.", "method": {"r²SCAN+rVV10": "Plane-wave PAW in the DFT code, with a cutoff of 450 eV (the middle of a smooth one), 3 × 3 k-points centred on Γ, Gaussian smearing of 0.15 eV extrapolated to zero, and a dipole correction. Sites and saddles were run without spin, unless a test of each found a lower magnetic state. Each site and saddle is converged to 0.03 eV/Å on DFT's own forces, and each saddle's DFT curvature along its path is negative or nearly zero, unless a doubt says otherwise. Forces had an SCF tolerance of 1e-6 eV an atom, which is looser than the default. Each energy had the default, and the program's search for lower electronic states.", "PBEsol": "Converged in the same way at its own lattice constant (-0.7%), with a cutoff of 420 eV. Its points began at r²SCAN+rVV10's, and it had no search of its own for other sites or paths.", "RPBE": "Converged in the same way at its own lattice constant (+1.1%), with a cutoff of 420 eV. Its points began at r²SCAN+rVV10's, and it had no search of its own for other sites or paths.", "search": "The learned potential PET-MAD-S v1.6.0 and then PET-OMAD-S v1.0.0, corrected to this case's 21 r²SCAN+rVV10 points, proposed the structures. From 5 unlike places it found 1 site and traced 1 path between sites, and 2 exchanges with one surface atom, of which DFT followed the lowest if it came within about 0.6 eV of the hops. Every energy here is DFT's, but which sites a saddle joins, and the stability of each point in other directions, rest on that corrected potential.", "left_out": "The energies have no zero-point or thermal part, and no spin–orbit coupling. The cell is neutral, and the surface has no defects but those named."}, "known_errors": ["Against 87 measured barriers on flat faces, mostly of metals, r²SCAN+rVV10's median error is 26% (0.08 eV), more often too high than too low, which misses our mark of 20%. Between cases that share an adatom or a substrate and differ by over 0.1 eV, it has the right order in 169 of 186 pairs, with a mean error of 47% of the mean difference. The measurements have errors too, and those of different laboratories sometimes differ severalfold. On the 67 that all three have, the median errors are 25% in r²SCAN+rVV10, 26% in PBEsol and 19% in RPBE.", "Against 26 measured adsorption energies of metal atoms, nearly all on metals, r²SCAN+rVV10's median error is 26% (0.53 eV; always guessing the measured median gives 15%), and it binds too strongly in 21. That misses our mark of 10%.", "A harder search from other starts, begun on another potential, was made for 24 random cases of this sort. It changed none of 31 barriers by over 0.03 eV, and 2 more had a value in only one of the searches. Rearranged structures are only met by chance, and it met one over 0.1 eV below the usual search's lowest in 1 of those cases. In one its lowest site was 1.6 eV (20%) higher.", "In 15 random cases on flat metals, two more layers with a finer k-mesh and more vacuum changed barriers by a mean of 0.01 eV (2% of their mean size) and at most 0.03 eV, and adsorption energies by a mean of 0.04 eV (1% or less of their mean size) and at most 0.14 eV. In 1 case the larger cell gave no barrier. In one more the two cells' lowest sites were unlike structures, 2.8 eV apart.", "In 11 random cases on flat metals, a wider cell changed barriers by a mean of 0.01 eV (3% of their mean size) and at most 0.07 eV, and adsorption energies by a mean of 0.04 eV (1% of their mean size) and at most 0.11 eV. In one more the two cells' lowest sites were unlike structures, 1.1 eV apart."], "meanings": "An adsorption energy is from the clean slab and the free atom, and is negative where the atom binds. A barrier for hopping is the highest saddle on the lowest route that was found from the adatom's lowest site to a copy of it, less that site's energy. A structure counts as rearranged, and not as a site, if an atom of the slab has left its place, or if the adatom lies over 2 Å below where it would touch the slab from above (by covalent radii). In an exchange the adatom takes a surface atom's place, and that atom becomes the adatom. Its barrier also counts from the lowest site.", "energies_eV": {"barrier for hopping, in the easiest direction": {"r²SCAN+rVV10": 0.827, "PBEsol": 0.799, "RPBE": 0.664}, "barrier for exchange with a surface atom": {"r²SCAN+rVV10": 1.24, "PBEsol": 1.168, "RPBE": 1.144}, "adsorption energy": {"r²SCAN+rVV10": -3.58, "PBEsol": -3.585, "RPBE": -2.685}}, "agreement_between_methods": ["The barrier for hopping spans 0.163 eV among these 3 methods, or 21% of their mean size.", "The adsorption energy spans 0.900 eV among these 3 methods, or 27% of their mean size.", "Of the easiest hop and exchange, the easiest hop is lower in r²SCAN+rVV10, PBEsol and RPBE.", "They agree on the sign of each energy that more than one of them gives."], "rates_per_second": {"about": "At 25, 100, 250 and 400 °C, for crossing one copy of that saddle from the site that its barrier counts from, by transition-state theory with no tunnelling or recrossing. Every method takes r²SCAN+rVV10's prefactors, which treat the adatom alone, on a held slab, as a quantum harmonic oscillator. The prefactors haven't been checked against measurements, and an error of 0.1 eV in a barrier changes a rate 49-fold at 25 °C and 5.6-fold at 400 °C.", "hopping, in the easiest direction": {"prefactor": "2.9e12, 2.9e12, 2.9e12, 2.9e12 (from vibrations of 3.0, 3.0 and 3.4 THz at the site, and 3.1 and 3.4 THz across the saddle)", "r²SCAN+rVV10": "3.0e-2, 2.0e1, 3.1e4, 1.9e6", "PBEsol": "9.1e-2, 4.7e1, 5.8e4, 3.0e6", "RPBE": "1.7e1, 3.1e3, 1.2e6, 3.1e7", "fastest_over_slowest": "5.7e2, 1.6e2, 37, 17"}, "exchange with a surface atom": {"prefactor": "2.9e12, 2.9e12, 2.9e12, 2.9e12 (assumed to be that for hopping in the easiest direction, so these rates may be tenfold off or more)", "r²SCAN+rVV10": "3.2e-9, 5.2e-5, 3.3e0, 1.5e3", "PBEsol": "5.2e-8, 4.9e-4, 1.6e1, 5.2e3", "RPBE": "1.3e-7, 1.0e-3, 2.8e1, 7.9e3", "fastest_over_slowest": "42, 20, 8.4, 5.2"}}, "routes_in_r²SCAN+rVV10": {"barrier for hopping, in the easiest direction": "Routes of this height span the whole plane. On the corrected potential one of them has 1 move, of 3.3 Å, and advances by (0.0, -3.3) Å.", "barrier for exchange with a surface atom": "On the corrected potential the Nb atom that is pushed out ends 5.0 Å from where the adatom was."}, "sites_and_saddles_in_r²SCAN+rVV10": {"lowest site": {"place": "a fourfold hollow", "nearest_neighbours_A": "2 Nb at 2.91, 2 Nb at 2.92, 1 Nb at 3.14", "height_over_the_clean_slab's_outermost_atom_A": 1.72, "most_displaced_atom_of_the_slab": "Nb, by 0.10 Å", "adatom's_Bader_charge_e": -0.56, "adatom's_Hirshfeld_moment_muB": 0.0, "change_in_the_work_function_eV": 0.26, "atoms_around_the_adatom_A": "In 0.00 0.00 0.00; Nb 1.69 1.69 -1.66; Nb 1.70 -1.69 -1.66; Nb -1.69 1.70 -1.66; Nb -1.69 -1.70 -1.66; Nb 0.00 0.00 -3.14"}, "saddle of the hop": {"energy_over_the_lowest_site_eV": 0.827, "place": "a bridge", "nearest_neighbours_A": "2 Nb at 2.79", "height_over_the_clean_slab's_outermost_atom_A": 1.93, "most_displaced_atom_of_the_slab": "Nb, by 0.44 Å", "adatom's_Bader_charge_e": -0.24, "adatom's_Hirshfeld_moment_muB": 0.0, "change_in_the_work_function_eV": 0.15, "adatom's_rough_share_of_the_motion_along_the_path": 0.96, "atoms_around_the_adatom_A": "In 0.00 0.00 0.00; Nb 2.07 0.00 -1.86; Nb -2.07 0.00 -1.86; Nb 0.00 1.58 -3.30; Nb 0.00 -1.58 -3.30; Nb -1.65 -3.17 -1.91; Nb -1.66 3.17 -1.91; Nb 1.66 3.17 -1.91; Nb 1.66 -3.17 -1.91"}, "saddle of the exchange": {"energy_over_the_lowest_site_eV": 1.24, "nearest_neighbours_A": "2 Nb at 2.87, 2 Nb at 2.96, 1 Nb at 3.41", "height_over_the_clean_slab's_outermost_atom_A": 1.22, "most_displaced_atom_of_the_slab": "Nb, by 1.76 Å, with its neighbours 2 Nb at 2.60, 1 Nb at 2.62, 1 In at 2.87, 1 Nb at 2.98 Å", "adatom's_Bader_charge_e": -0.49, "adatom's_Hirshfeld_moment_muB": 0.0, "change_in_the_work_function_eV": 0.22, "adatom's_rough_share_of_the_motion_along_the_path": 0.3, "atoms_around_the_adatom_A": "In 0.00 0.00 0.00; Nb 0.74 0.74 -2.67; Nb -2.02 -2.02 -0.36; Nb 2.56 -0.93 -1.15; Nb -0.93 2.56 -1.15; Nb 2.25 2.25 -1.23; Nb 0.66 -2.48 -2.51; Nb -2.48 0.66 -2.51"}, "end of the exchange": {"nearest_neighbours_A": "1 Nb at 2.88, 1 Nb at 2.94, 2 Nb at 2.99, 1 Nb at 3.01, 2 Nb at 3.28, 2 Nb at 3.30, 1 Nb at 3.46", "height_over_the_clean_slab's_outermost_atom_A": 0.41, "most_displaced_atom_of_the_slab": "Nb, by 3.05 Å, with its neighbours 3 Nb at 2.55, 1 In at 2.88, 1 Nb at 3.04 Å", "place": "in the place of the atom that it pushed out", "adatom's_Bader_charge_e": -0.43, "adatom's_Hirshfeld_moment_muB": 0.0, "change_in_the_work_function_eV": 0.0, "atoms_around_the_adatom_A": "In 0.00 0.00 0.00; Nb -1.87 -1.87 1.14; Nb 1.64 1.64 -1.82; Nb 1.65 -1.66 -1.85; Nb -1.66 1.65 -1.85; Nb -1.66 -1.66 -1.88; Nb -0.07 3.26 -0.37; Nb 3.26 -0.07 -0.37; Nb -3.28 -0.24 -0.21; Nb -0.24 -3.28 -0.21; Nb 0.01 0.01 -3.46"}}, "clean_surface": {"work_function_eV": {"r²SCAN+rVV10": 3.64, "PBEsol": 3.66, "RPBE": 3.39}, "top_layer's_d_band_centre_from_the_Fermi_level_eV": {"r²SCAN+rVV10": {"Nb": 0.66}}}, "free_atom": {"moment_muB": {"r²SCAN+rVV10": 1.0, "PBEsol": 1.0, "RPBE": 1.0}}, "run_times": ["r²SCAN+rVV10 relaxation of a bulk metal in the DFT code (1 atoms): 10 s on 8 vCPUs (AMD EPYC).", "r²SCAN+rVV10 relaxation of a clean slab (96 atoms): 1,505 s on 16 vCPUs (AMD EPYC).", "search for sites and paths on the learned potential PET-MAD-S v1.6.0 (97 atoms): 248 s on 8 vCPUs (Intel Xeon).", "r²SCAN+rVV10 single points that steer the search in the DFT code, 3 runs (97 atoms): 14 to 20 s each on one H100.", "search for sites and paths on the learned potential PET-OMAD-S v1.0.0, corrected to the DFT points so far, 3 runs (97 atoms): 73 to 219 s each on 8 vCPUs (AMD EPYC, Intel Xeon).", "r²SCAN+rVV10 points that settle a minimum, and its search for lower states, in the DFT code, 2 runs (97 atoms): 83 to 146 s each on one H100.", "r²SCAN+rVV10 points that settle a saddle, and its search for lower states, in the DFT code, 2 runs (97 atoms): 93 to 130 s each on one H100.", "r²SCAN+rVV10 single point of a clean slab, with the search for lower states, in the DFT code (96 atoms): 2,869 s on 16 vCPUs (Intel Xeon).", "r²SCAN+rVV10 states of a free atom in the DFT code (1 atoms): 169 s on 8 vCPUs (AMD EPYC).", "r²SCAN+rVV10 single points for the adatom's vibrations in the DFT code, 2 runs (97 atoms): 26 to 30 s each on one H100.", "PBEsol relaxation of a bulk metal in the DFT code (1 atoms): 8 s on 8 vCPUs (AMD EPYC).", "PBEsol relaxation of a clean slab, 2 runs (96 atoms): 76 to 498 s each on 16 vCPUs (Intel Xeon).", "PBEsol single point of a clean slab, with the search for lower states, in the DFT code (96 atoms): 527 s on 16 vCPUs (Intel Xeon).", "PBEsol states of a free atom in the DFT code (1 atoms): 49 s on 8 vCPUs (AMD EPYC).", "PBEsol points that settle a minimum, and its search for lower states, in the DFT code (97 atoms): 42 s on one H100.", "PBEsol points that settle a saddle, and its search for lower states, in the DFT code, 2 runs (97 atoms): 39 to 48 s each on one H100.", "RPBE relaxation of a bulk metal in the DFT code (1 atoms): 8 s on 8 vCPUs (AMD EPYC).", "RPBE relaxation of a clean slab, 2 runs (96 atoms): 34 to 669 s each on 16 vCPUs (AMD EPYC).", "RPBE single point of a clean slab, with the search for lower states, in the DFT code (96 atoms): 440 s on 16 vCPUs (AMD EPYC).", "RPBE states of a free atom in the DFT code (1 atoms): 86 s on 8 vCPUs (AMD EPYC).", "RPBE points that settle a minimum, and its search for lower states, in the DFT code (97 atoms): 33 s on one H100.", "RPBE points that settle a saddle, and its search for lower states, in the DFT code, 2 runs (97 atoms): 42 to 46 s each on one H100."]}